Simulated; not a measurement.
{"formula": "Gd2S3", "space_group": "Pnma", "property": "band gap and magnetic moments under pressure", "method": {"name": "r²SCAN, from cells of slightly less and more volume with the shape and atoms relaxed, at 0 K", "program": "dft", "known_error": "In our tests of r²SCAN on nine mostly stiff crystals without moments, the gap's dE/d ln V was on average 1.0 eV from the measured one and its dE/dP 7 meV per GPa, though a soft crystal's error per GPa can be many times that, and those tests say nothing of a magnet's slopes."}, "notes": ["The remaining notes are on the crystal's structure and ground state.", "r²SCAN can choose the wrong magnetic order, or give one to a crystal that really has none."], "structure": {"cell": {"a": 7.373, "b": 3.939, "c": 15.319}, "sites": [["Gd", "4c", 0.1412, 0.25, 0.2048], ["Gd", "4c", 0.2657, 0.25, 0.9572], ["S", "4c", 0.0107, 0.25, 0.3922], ["S", "4c", 0.1504, 0.25, 0.7813], ["S", "4c", 0.3754, 0.25, 0.5677]], "relaxed_in": "r²SCAN", "starting_structure": "a measured one from the Crystallography Open Database"}, "values": {"gap_slope_with_pressure_meV_per_GPa": -28.8, "gap_slope_with_log_volume_eV": 2.34, "least_direct_gap_slope_with_log_volume_eV": 2.62, "log_moment_slope_with_log_volume": 0.01, "hydrostatic_bulk_modulus_GPa": 81.5}, "ground_state": {"method": "r²SCAN", "program": "dft", "energy_above_hull_meV_per_atom": 0, "band_gap_eV": 1.06, "magnetic_order": "antiferromagnetic"}, "notes_on_the_results": {"notes": ["With 2% less and more volume (steps of 0.02 in ln V), and the shape and atoms relaxed, in the same magnetic order, the pressure changes by +1.71 and −1.55 GPa, which is a bulk modulus of 81.5 GPa. Each 1% of volume changes a by 0.42%, b by 0.25% and c by 0.33%.", "The r²SCAN gap changes by −49 meV when squeezed and by +45 meV when stretched, so dE/d ln V is 2.34 eV and dE/dP is −28.8 meV per GPa.", "The least direct gap changes by −54 meV when squeezed and by +51 meV when stretched, so its dE/d ln V is 2.62 eV and its dE/dP is −32.1 meV per GPa.", "The integral of the spin density's size, which is 2.85 μB per atom, changes by −0.02% when squeezed and by +0.02% when stretched, so d ln m/d ln V is 0.01.", "The remaining notes are on the crystal's structure and ground state.", "At its size, the gap in r²SCAN is typically 20 to 40% too narrow, by our tests, and can be under half the real one."]}, "run_times": {"this_property": ["r²SCAN relaxation in a fixed cell, 8 runs (20 atoms, 100 k-points, spin-polarised): from 56 s (3 steps) to 1.8 min (4 steps) on 16 vCPUs (AMD EPYC), summing to 10 min.", "r²SCAN single point with band energies, 3 runs (20 atoms, 100 k-points, bands at 35 k-points, spin-polarised): 39 to 44 s each on 16 vCPUs (AMD EPYC), summing to 2.1 min.", "Together these used 3.3 vCPU-hours."]}}